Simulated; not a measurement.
{"formula": "Sc2CoGe3", "space_group": "Cm", "property": "orbital make-up of the electronic states", "method": {"name": "r²SCAN, with Löwdin's projections of the states", "program": "our DFT code", "known_error": "In our tests on 61 crystals, our DFT code and VASP agreed within 0.05 eV on a centre and 1 point on a share nine times in ten, but another choice of orbitals often changes a share by 10 to 60% of itself, and typically moves a centre by 0.1 eV, or by 0.3 for an early metal's d and 0.7 for a metal's p."}, "notes": ["Our DFT code projects the states on free atoms' orbitals, made orthogonal by Löwdin's method, and our own script averages over energy, so counts and shares are approximate.", "A shell's centre is the mean energy of the middle 80% of its filled states, over all its element's atoms, and its marks are the means around their 10% and 90% points. Its count includes its share of the bonds, so a formally empty shell has one too.", "Energies are from the Fermi level, and states are counted down to −12 eV, or −17 for Sc 3d, Ge 4s and Ge 4p. A shell may have gaps between its marks, so its centre is a mean and needn't be a level. Weight in a distant band can pull a mark far out, and the centre too.", "Densities of states are of both spins, and are converged to about 5%, except beside narrow peaks and in dips. Those at the Fermi level are averaged over about 0.1 eV, so beside a steep edge they take in its tail.", "The rest of the states lies in shells that aren't named, such as most elements' outer s, or in no orbital, as between the atoms. Most metals' empty p shells aren't projected on, so their neighbours' counts and shares take in part of that weight.", "The d shell of Sc is wide enough to take in part of the neighbours' states, so its weight in the filled states and at the Fermi level can be too high.", "The remaining notes are on the crystal's structure and ground state.", "r²SCAN puts the magnetic metals Cr, Fe and Co too low in energy beside many of their compounds, so one that has been made can seem unstable, most of all where that element is among its competing phases."], "structure": {"cell": {"a": 9.809, "b": 4.079, "c": 6.507, "beta": 129.71}, "sites": [["Sc", "2a", 0, 0, 0], ["Sc", "2a", 0.1162, 0, 0.5992], ["Co", "2a", 0.3779, 0, 0.5534], ["Ge", "2a", 0.3854, 0, 0.1971], ["Ge", "2a", 0.667, 0, 0.9254], ["Ge", "2a", 0.7438, 0, 0.4244]], "relaxed_in": "r²SCAN", "starting_structure": "a calculated one from the Alexandria database"}, "values": {"filled_shells": {"Sc 3d": {"electrons_per_atom": 1.9, "centre_eV": -2.01, "lower_mark_eV": -6.8, "upper_mark_eV": -0.3}, "Co 3d": {"electrons_per_atom": 8.0, "centre_eV": -1.76, "lower_mark_eV": -3.4, "upper_mark_eV": -0.7}, "Ge 4s": {"electrons_per_atom": 1.4, "centre_eV": -8.97, "lower_mark_eV": -11.5, "upper_mark_eV": -4.1}, "Ge 4p": {"electrons_per_atom": 2.9, "centre_eV": -3.5, "lower_mark_eV": -7.5, "upper_mark_eV": -1.0}}, "states_at_the_fermi_level_per_eV_per_atom": 0.48, "mean_states_per_eV_per_atom_in_ranges_from_the_fermi_level": {"−1.5 to 0 eV": 0.78, "−0.3 to 0 eV": 0.58, "0 to 0.3 eV": 0.48, "0 to 1.5 eV": 0.5}, "shares_at_the_fermi_level_percent": {"Sc 3d": 45, "Co 3d": 24, "Ge 4p": 22, "Ge 4s": 3, "the rest": 5}, "states_at_the_fermi_level_per_eV_per_atom_of_its_element": {"Sc 3d": 0.64, "Co 3d": 0.69, "Ge 4s": 0.033, "Ge 4p": 0.21}}, "ground_state": {"method": "r²SCAN", "program": "our DFT code", "energy_above_hull_meV_per_atom": 91, "magnetic_order": "none"}, "notes_on_the_results": {"notes": ["Within 1.5 eV of the Fermi level the density of states, per eV and atom and averaged over about 0.1 eV, is highest (1.11) at −1.40 eV. It stays above half of that from −2.12 to −0.12 eV, which reaches beyond those 1.5 eV. Within 1.5 eV of the Fermi level it is lowest (0.32) at +1.00 eV."]}, "run_times": {"this_property": ["Our DFT code, r²SCAN single point with density of states (6 atoms, 10×10×10 k-mesh, 18×18×18 k-mesh for the density of states): 58 s on 16 vCPUs (AMD EPYC)."]}}